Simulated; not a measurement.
{"material": "amorphous SiO₂/largely crystalline HfO₂ with an oxide layer of 50% Li and 50% Mg", "family": "dipole layers between amorphous silica and largely crystalline hafnia", "design": {"dopant": "Li", "codopant": "Mg", "share": 50}, "added_cations_1e14_per_cm2": {"Li": 3.63, "Mg": 3.63}, "method": "Learned potentials made this structure. NEP89 quenched the two films, and PET-MAD relaxed them, and then, with every mass set to 25 u, melted the middle of the stack at 5000 K, held it at 3200 K for 4.5 ps, cooled it to 1400 K in 9 ps and then to 100 K, and relaxed it. r²SCAN at 500 eV (PAW, Γ point, dipole correction) then relaxed it for up to 12 steps, towards 0.12 eV/Å. Atoms tagged 0 stayed where the potentials put them, and those tagged 2 moved as one body. The undoped stacks' and crystalline oxides' values were calculated beforehand in the DFT code, with the same PAW files. A threshold shift is the vacuum step of a blank, which is the same stack with a layer of HfO₂, less this stack's.", "check_against_measurements": "This method missed its check: for six elements, differences between mean shifts were 0.32 V off, where 0.25 was allowed and predicting no change gives 0.44. That supports a large change's direction, and not its size. The other quantities are unchecked. No measured shift was compared for Li.", "limits": "There is no silicon channel, gate metal or fixed charge, and the layer was put at the interface by hand. The potentials have no explicit long-range electrostatics. PET-MAD's energies favour large dipoles more than r²SCAN's do, so it probably exaggerates differences between layers. The slab's free faces can set its gap. The melt's height is fixed by an assumed volume for each oxide, which the added thickness mostly repeats.", "note": "This is one small glass. Its step scatters from glass to glass by 0.6 to 1.2 V, depending on the layer, so only the mean of many is a prediction. A state's shares are as the DFT code divides it among the atoms, and another division would give other shares.", "zero_of_the_shifts": "The blank only adds HfO₂ to HfO₂, which should shift nothing, yet its vacuum step lies 0.26 ± 0.05 V from that of the stack with no layer, for an unknown cause. So the zero of these shifts is unsure by about that much, and those from the blank were mostly more negative than the measured ones.", "threshold_shift_of_all_cells_V": {"mean": -0.678, "standard_error": 0.085, "cells": 128, "mean_from_the_stack_with_no_layer": -0.414}, "r2SCAN": {"vacuum_step_hafnia_less_silica_eV": -0.492, "slab_gap_eV": 4.187, "highest_filled_state_shares": {"O": 0.95, "Si": 0.0, "Hf": 0.04, "Mg": 0.0, "Li": 0.01}, "lowest_empty_state_shares": {"O": 0.59, "Si": 0.14, "Hf": 0.19, "Mg": 0.06, "Li": 0.03}, "threshold_shift_V": -0.304, "largest_force_left_eV_per_angstrom": 0.111, "dopants": {"Li": {"effective_coordination_number": 3.27, "oxygen_bond_angstrom": 1.995, "share_of_its_oxygens_on_Si": 0.36, "share_of_its_oxygens_on_Hf": 0.86}, "Mg": {"effective_coordination_number": 4.12, "oxygen_bond_angstrom": 2.02, "share_of_its_oxygens_on_Si": 0.53, "share_of_its_oxygens_on_Hf": 0.6}}, "Si_O_Si_bridges": 42, "oxygens_on_one_Si": 12, "O_O_bonds": 0}, "structure_from_the_learned_potentials": {"cell_angstrom": [10.5, 10.5, 28.0], "elements": "O Si O O Si O O O Si O O O Si Si O O Si O O Si Si Si O O O O O O O Si Si O O Si O Si Si O Si O O O O O O O Si O O Si O Si O Si O Si O O O Si O O O Si O O Si Si O O O O O O Hf O O Hf O Hf O Hf O O Hf O O O O O O Hf O O Hf Hf O O Hf O Hf O O O O O O Hf Hf Hf O Hf O Hf Hf O Hf O O O O Hf O O O Hf Hf O O Hf O O O Hf O O Hf O O O Hf O O O Mg O O O Mg O O O Li Mg Li Li Li Mg", "tags": "11101001111001111000000001101101110011010000100011111010011010010000101122212222121121212211212111112211211111222112112211221221122212111222122111111111111111", "positions_angstrom": [[0.281, 8.946, 12.794], [10.091, 10.036, 13.793], [5.869, 5.979, 9.489], [5.727, 4.44, 7.571], [6.063, 8.117, 11.352], [9.86, 3.636, 6.172], [4.069, 10.345, 7.91], [8.801, 0.348, 13.085], [2.154, 1.433, 14.048], [6.79, 3.652, 9.864], [6.573, 9.584, 12.033], [3.89, 1.062, 5.568], [5.192, 7.603, 6.356], [7.17, 2.02, 9.724], [1.001, 4.768, 10.314], [3.104, 6.07, 9.604], [1.473, 6.156, 9.637], [2.062, 2.992, 5.92], [9.553, 6.292, 6.33], [6.739, 4.906, 8.729], [4.602, 10.347, 6.365], [10.162, 10.208, 6.798], [0.714, 2.523, 8.108], [4.682, 3.587, 5.484], [3.867, 2.398, 7.826], [6.306, 1.0, 13.81], [2.38, 1.49, 12.462], [0.279, 1.008, 6.0], [8.63, 1.925, 9.071], [8.458, 8.592, 9.62], [3.622, 2.554, 6.207], [4.542, 8.256, 14.807], [8.011, 3.334, 13.617], [7.207, 0.479, 12.571], [6.201, 0.14, 6.532], [4.479, 6.776, 9.199], [0.51, 8.874, 11.158], [1.606, 9.991, 10.816], [4.22, 1.172, 8.852], [3.395, 1.17, 10.182], [7.399, 4.626, 5.596], [4.439, 8.884, 5.658], [8.222, 4.952, 8.043], [5.248, 6.187, 5.561], [5.848, 1.315, 9.163], [1.017, 6.368, 8.037], [5.783, 4.693, 5.979], [9.318, 7.638, 8.665], [7.885, 4.424, 16.17], [0.046, 3.765, 11.215], [0.97, 7.415, 10.588], [2.892, 0.296, 11.469], [0.196, 2.197, 10.578], [8.778, 4.847, 6.496], [7.268, 1.643, 11.358], [7.301, 9.563, 7.035], [8.658, 9.953, 6.256], [0.329, 3.61, 12.802], [5.784, 7.038, 12.514], [10.303, 7.266, 7.421], [7.465, 7.76, 10.563], [10.142, 0.188, 8.352], [4.367, 7.405, 7.726], [8.381, 5.922, 15.685], [7.586, 9.566, 8.638], [0.325, 8.695, 6.767], [10.347, 1.604, 9.119], [0.586, 2.57, 6.492], [9.071, 4.416, 11.19], [6.732, 8.081, 6.633], [9.55, 9.322, 10.581], [4.847, 8.039, 10.241], [8.701, 9.42, 20.502], [5.202, 6.698, 20.701], [1.703, 8.172, 22.087], [8.784, 6.521, 17.157], [3.444, 1.776, 22.511], [10.448, 0.335, 20.981], [5.195, 4.168, 20.504], [10.449, 5.584, 20.988], [4.938, 10.271, 16.546], [5.204, 8.171, 22.092], [3.374, 5.512, 18.933], [2.346, 2.8, 14.864], [6.95, 0.334, 20.988], [3.913, 8.112, 18.043], [6.948, 1.773, 22.516], [7.468, 2.848, 18.454], [10.452, 9.467, 22.454], [1.7, 6.697, 20.699], [1.986, 10.33, 16.974], [8.581, 7.925, 18.659], [1.698, 1.448, 20.695], [3.089, 5.764, 14.411], [8.696, 2.92, 22.092], [8.531, 1.216, 17.96], [8.57, 9.455, 17.397], [6.905, 0.333, 18.893], [3.469, 1.165, 16.915], [6.936, 5.549, 18.914], [1.696, 2.92, 22.088], [6.955, 9.467, 22.464], [10.17, 3.089, 17.916], [9.721, 9.358, 15.171], [3.451, 7.028, 22.511], [5.392, 4.316, 14.386], [2.929, 3.019, 17.573], [5.04, 6.431, 18.291], [8.608, 4.446, 18.27], [5.243, 6.495, 14.378], [10.448, 1.773, 22.512], [3.45, 5.584, 20.986], [8.701, 6.698, 20.7], [1.288, 6.246, 15.154], [1.391, 4.091, 18.358], [8.699, 1.451, 20.699], [0.217, 9.478, 17.109], [3.82, 0.509, 18.821], [3.454, 9.47, 22.462], [10.453, 7.025, 22.515], [4.996, 2.52, 16.163], [3.697, 4.114, 15.715], [5.207, 9.418, 20.506], [5.2, 1.447, 20.702], [0.089, 8.132, 18.508], [8.703, 8.171, 22.089], [6.949, 5.583, 20.989], [6.53, 7.997, 18.401], [8.203, 1.616, 16.016], [3.449, 0.334, 20.985], [6.939, 4.216, 22.466], [1.706, 9.419, 20.501], [3.145, 0.41, 14.8], [5.196, 2.922, 22.09], [10.272, 0.416, 18.637], [10.397, 5.412, 18.948], [5.315, 9.643, 18.371], [8.69, 4.17, 20.508], [6.953, 7.024, 22.516], [1.696, 4.169, 20.505], [6.784, 2.809, 15.159], [10.441, 4.216, 22.462], [3.445, 4.219, 22.463], [3.929, 9.891, 12.214], [3.264, 8.808, 16.201], [4.831, 5.73, 16.479], [7.226, 6.829, 15.016], [1.47, 7.953, 15.982], [4.724, 10.063, 13.982], [9.758, 5.858, 14.769], [0.532, 0.885, 14.147], [1.728, 5.049, 16.588], [1.942, 7.946, 19.103], [9.687, 2.35, 13.805], [9.408, 4.888, 13.139], [7.943, 8.807, 15.698], [5.687, 2.788, 19.132], [7.441, 3.702, 11.825]]}, "structure_after_r2SCAN": {"cell_angstrom": [10.5, 10.5, 28.0], "elements": "O Si O O Si O O O Si O O O Si Si O O Si O O Si Si Si O O O O O O O Si Si O O Si O Si Si O Si O O O O O O O Si O O Si O Si O Si O Si O O O Si O O O Si O O Si Si O O O O O O Hf O O Hf O Hf O Hf O O Hf O O O O O O Hf O O Hf Hf O O Hf O Hf O O O O O O Hf Hf Hf O Hf O Hf Hf O Hf O O O O Hf O O O Hf Hf O O Hf O O O Hf O O Hf O O O Hf O O O Mg O O O Mg O O O Li Mg Li Li Li Mg", "tags": "11101001111001111000000001101101110011010000100011111010011010010000101122212222121121212211212111112211211111222112112211221221122212111222122111111111111111", "positions_angstrom": [[0.358, 9.045, 12.709], [10.049, 10.072, 13.686], [5.872, 5.982, 9.485], [5.727, 4.44, 7.571], [6.044, 8.128, 11.308], [9.86, 3.636, 6.172], [4.069, 10.345, 7.91], [8.741, 0.308, 12.991], [2.036, 1.471, 13.931], [6.768, 3.639, 9.824], [6.523, 9.59, 11.98], [3.89, 1.062, 5.568], [5.192, 7.603, 6.356], [7.169, 2.011, 9.691], [0.996, 4.754, 10.344], [3.105, 6.06, 9.6], [1.47, 6.131, 9.641], [2.062, 2.992, 5.92], [9.553, 6.292, 6.33], [6.739, 4.906, 8.729], [4.602, 10.347, 6.365], [10.162, 10.208, 6.798], [0.714, 2.523, 8.108], [4.682, 3.587, 5.484], [3.867, 2.398, 7.826], [6.26, 1.029, 13.739], [2.22, 1.455, 12.345], [0.279, 1.008, 6.0], [8.627, 1.931, 9.033], [8.457, 8.591, 9.614], [3.622, 2.554, 6.207], [4.435, 8.251, 14.677], [7.915, 3.406, 13.536], [7.163, 0.482, 12.515], [6.201, 0.14, 6.532], [4.479, 6.776, 9.199], [0.537, 8.888, 11.082], [1.642, 9.964, 10.635], [4.22, 1.172, 8.852], [3.4, 1.221, 10.175], [7.399, 4.626, 5.596], [4.439, 8.884, 5.658], [8.222, 4.952, 8.043], [5.248, 6.187, 5.561], [5.849, 1.307, 9.127], [1.017, 6.368, 8.037], [5.783, 4.693, 5.979], [9.318, 7.638, 8.665], [7.785, 4.486, 16.013], [0.001, 3.745, 11.226], [0.966, 7.397, 10.58], [2.854, 0.292, 11.401], [0.17, 2.188, 10.578], [8.778, 4.847, 6.496], [7.243, 1.641, 11.311], [7.301, 9.563, 7.035], [8.658, 9.953, 6.256], [0.213, 3.598, 12.826], [5.748, 7.008, 12.416], [10.303, 7.266, 7.421], [7.46, 7.761, 10.546], [10.142, 0.188, 8.352], [4.367, 7.405, 7.726], [8.291, 5.983, 15.546], [7.586, 9.566, 8.638], [0.325, 8.695, 6.767], [10.347, 1.604, 9.119], [0.586, 2.57, 6.492], [9.037, 4.413, 11.118], [6.732, 8.081, 6.633], [9.56, 9.324, 10.548], [4.837, 8.066, 10.193], [8.598, 9.429, 20.309], [5.098, 6.706, 20.508], [1.599, 8.18, 21.894], [8.678, 6.561, 17.022], [3.34, 1.785, 22.318], [10.345, 0.344, 20.788], [5.091, 4.177, 20.311], [10.345, 5.593, 20.795], [4.867, 10.284, 16.345], [5.1, 8.18, 21.898], [3.269, 5.528, 18.738], [2.251, 2.859, 14.697], [6.846, 0.342, 20.795], [3.835, 8.136, 17.885], [6.844, 1.782, 22.323], [7.354, 2.859, 18.173], [10.348, 9.476, 22.261], [1.596, 6.706, 20.506], [1.907, 10.319, 16.822], [8.487, 8.008, 18.505], [1.595, 1.456, 20.502], [3.011, 5.771, 14.255], [8.592, 2.929, 21.899], [8.492, 1.259, 17.748], [8.493, 9.512, 17.203], [6.835, 0.356, 18.694], [3.378, 1.175, 16.761], [6.814, 5.538, 18.728], [1.592, 2.928, 21.895], [6.851, 9.476, 22.271], [10.054, 3.093, 17.739], [9.667, 9.311, 15.017], [3.348, 7.036, 22.318], [5.304, 4.32, 14.248], [2.8, 3.016, 17.405], [4.945, 6.45, 18.133], [8.498, 4.48, 18.095], [5.145, 6.503, 14.26], [10.345, 1.781, 22.319], [3.346, 5.593, 20.793], [8.597, 6.707, 20.507], [1.207, 6.252, 14.981], [1.281, 4.101, 18.182], [8.595, 1.459, 20.506], [0.147, 9.474, 16.936], [3.75, 0.524, 18.634], [3.35, 9.478, 22.269], [10.349, 7.034, 22.322], [4.906, 2.555, 16.05], [3.595, 4.13, 15.58], [5.103, 9.427, 20.313], [5.096, 1.455, 20.509], [-0.006, 8.148, 18.338], [8.599, 8.18, 21.896], [6.845, 5.592, 20.796], [6.448, 8.012, 18.224], [8.314, 1.724, 15.758], [3.345, 0.342, 20.792], [6.836, 4.224, 22.272], [1.602, 9.427, 20.308], [3.05, 0.468, 14.67], [5.092, 2.93, 21.897], [10.19, 0.433, 18.473], [10.299, 5.425, 18.755], [5.25, 9.666, 18.177], [8.587, 4.179, 20.314], [6.85, 7.032, 22.323], [1.593, 4.177, 20.312], [6.686, 2.872, 15.052], [10.338, 4.224, 22.268], [3.341, 4.227, 22.269], [3.898, 9.924, 12.17], [3.169, 8.794, 16.076], [4.752, 5.746, 16.326], [7.14, 6.892, 14.883], [1.394, 7.924, 15.854], [4.666, 10.103, 13.962], [9.664, 5.894, 14.632], [0.434, 0.927, 14.119], [1.626, 5.056, 16.414], [1.847, 7.926, 18.913], [9.558, 2.433, 14.054], [9.296, 4.888, 13.06], [7.876, 8.796, 15.518], [5.584, 2.801, 18.911], [7.379, 3.733, 11.757]]}, "run_times": ["melt and quench of 2 cells with the learned potential PET-MAD, 64 runs (158 atoms): 2,810 to 4,881 s each on 4 vCPUs (AMD EPYC, Intel Xeon).", "r²SCAN relaxation, 128 runs (158 atoms): 86 to 916 s each on 16 vCPUs (AMD EPYC, Intel Xeon).", "HSE06 single point, 4 runs (158 atoms): 367 to 1,049 s each on 16 vCPUs (AMD EPYC, Intel Xeon)."]}